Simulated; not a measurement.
{"formula": "LaAg9Zn3", "space_group": "C2/m", "property": "relaxed structure and formation energy", "method": {"name": "r²SCAN", "program": "dft", "known_error": "On alloys and other crystals with few anions or none in our tests, it missed measured formation enthalpies by 0.05 eV per atom and volumes by 1.5% on average. Its competing phases and elements may have used any of our builds. Put on one zero, their energies agreed within 0.13 meV per atom in nine of ten, but about one magnetic run in fifty ended in another state."}, "notes": ["A learned potential took the relaxation's first steps, and DFT finished it. No distortion of lower symmetry was looked for, except any that an order of spins or orbitals brings, so the crystal may be unstable against one.", "The hull is built from a list of measured and predicted phases of these elements, in the same method. Most of those were relaxed by a learned potential and then loosely by DFT, which in a few left the potential's cell as it was.", "In our tests the cohesive energies of 22 transition metals missed by 0.4 eV per atom on average, and a compound carries its elements' errors in proportion.", "The states at the Fermi level are averaged over about 0.1 eV.", "A label such as Ag1 counts that element's sites, in the structure's order.", "The formation energy is relative to double hcp La, fcc Ag and hcp Zn.", "Our list of phases has no other structure of this formula, so none was compared."], "values": {"formation_energy_eV_per_atom": -0.137, "energy_above_hull_meV_per_atom": 3, "cohesive_energy_eV_per_atom": 2.77, "band_gap_eV": 0.0, "states_at_fermi_level_per_eV_per_atom": 0.38, "unenhanced_sommerfeld_coefficient_mJ_per_K2_per_mol_of_atoms": 0.89, "density_g_per_cm3": 9.21, "volume_Å3_per_atom": 18.1, "magnetic_order": "none", "dimensions_of_bonding": 3, "is_polar": false, "nearest_neighbours_Å": {"Ag–Zn": 2.63, "Zn–Zn": 2.63, "La–Ag": 3.33}, "neighbours": {"La": "14 Ag at 3.33 to 3.53 Å and 6 Zn (4 at 3.61 and 2 at 3.63 Å)", "Ag1": "2 Zn at 2.63 Å, 8 Ag (4 at 2.82 and 4 at 2.87 Å) and 2 La at 3.53 Å [icosahedron]", "Ag2": "3 Zn (1 at 2.66, 1 at 2.70 and 1 at 2.72 Å), 7 Ag at 2.82 to 3.06 Å and 2 La at 3.34 and 3.37 Å [distorted icosahedron]", "Ag3": "3 Zn (1 at 2.81, 1 at 2.82 and 1 at 2.99 Å), 9 Ag at 2.82 to 3.25 Å and 1 La at 3.33 Å", "Zn1": "10 Ag (2 at 2.63, 4 at 2.66 and 4 at 2.99 Å) and 2 La at 3.63 Å [icosahedron]", "Zn2": "2 Zn at 2.63 Å, 8 Ag at 2.70 to 2.82 Å and 2 La at 3.61 Å [icosahedron]"}, "lowest_mixture_of_other_formulas": [{"formula": "LaAg8Zn4", "space_group": "I4/mmm", "share_of_atoms": 0.75, "formation_energy_eV_per_atom": -0.158, "structure_is_from": "OQMD"}, {"formula": "Ag", "share_of_atoms": 0.161}, {"formula": "La14Ag51", "space_group": "P-6", "share_of_atoms": 0.089, "formation_energy_eV_per_atom": -0.253, "structure_is_from": "the Materials Project"}], "energy_above_that_mixture_meV_per_atom": 3}, "structure": {"cell": {"a": 5.257, "b": 13.447, "c": 7.057, "beta": 109.37}, "sites": [["La", "2a", 0, 0, 0], ["Ag", "2c", 0, 0, 0.5], ["Ag", "8j", 0.0932, 0.3891, 0.2175], ["Ag", "8j", 0.1559, 0.1789, 0.3459], ["Zn", "2d", 0, 0.5, 0.5], ["Zn", "4e", 0.25, 0.25, 0]], "relaxed_in": "r²SCAN", "before_relaxation": {"source": "a calculated one from the Alexandria database", "space_group": "C2/m", "cell": {"a": 5.345, "b": 13.512, "c": 7.11, "beta": 108.83}, "sites": [["La", "2a", 0, 0, 0], ["Ag", "2c", 0, 0, 0.5], ["Ag", "8j", 0.0911, 0.3901, 0.2159], ["Ag", "8j", 0.1516, 0.179, 0.3442], ["Zn", "2d", 0, 0.5, 0.5], ["Zn", "4e", 0.25, 0.25, 0]]}}, "notes_on_the_results": {"notes": ["The relaxed crystal is itself among the listed phases, one from Alexandria.", "No lower state came from starting with parallel spins."]}, "run_times": {"relaxation_and_ground_state": ["The learned potential PET-MAD, first guess at the structure, which DFT may not use (13 atoms): 20 s on 4 vCPUs (AMD EPYC).", "r²SCAN single point, 2 runs (13 atoms): 28 s (48 k-points, spin-polarised) and 29 s (160 k-points, light settings) on 4 vCPUs (Intel Xeon).", "r²SCAN single point, 3 runs (13 atoms): from 7 s (160 k-points, spin-polarised, light settings) to 27 s (420 k-points) on 16 vCPUs, summing to 46 s.", "r²SCAN relaxation, 2 runs (13 atoms): 9 s (192 k-points, 4 steps) and 38 s (420 k-points, 5 steps) on 16 vCPUs.", "r²SCAN single point with band energies (13 atoms, 240 k-points, bands at 294 k-points): 19 s on 16 vCPUs (AMD EPYC).", "Together these used 35 vCPU-minutes."]}}